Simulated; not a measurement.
{"formula": "Ti8Al4C3O", "space_group": "P-3m1", "property": "relaxed structure and formation energy", "method": {"name": "r²SCAN", "program": "dft", "known_error": "On alloys and other crystals with few anions or none in our tests, it missed measured formation enthalpies by 0.05 eV per atom and volumes by 1.5% on average. Its competing phases and elements may have used any of our builds. Put on one zero, their energies agreed within 0.13 meV per atom in nine of ten, but about one magnetic run in fifty ended in another state."}, "notes": ["A learned potential took the relaxation's first steps, and DFT finished it. No distortion of lower symmetry was looked for, except any that an order of spins or orbitals brings, so the crystal may be unstable against one.", "The hull is built from a list of measured and predicted phases of these elements, in the same method. Most of those were relaxed by a learned potential and then loosely by DFT, which in a few left the potential's cell as it was.", "In our tests the cohesive energies of 22 transition metals missed by 0.4 eV per atom on average, and a compound carries its elements' errors in proportion.", "The states at the Fermi level are averaged over about 0.1 eV.", "A label such as Ti1 counts that element's sites, in the structure's order.", "The formation energy is relative to ω-Ti (lower in r²SCAN than its usual form), fcc Al, graphite and O₂ molecules.", "Our list of phases has no other structure of this formula, so none was compared."], "values": {"formation_energy_eV_per_atom": -0.984, "energy_above_hull_meV_per_atom": 30, "cohesive_energy_eV_per_atom": 5.83, "band_gap_eV": 0.0, "states_at_fermi_level_per_eV_per_atom": 0.35, "unenhanced_sommerfeld_coefficient_mJ_per_K2_per_mol_of_atoms": 0.82, "density_g_per_cm3": 4.14, "volume_Å3_per_atom": 13.62, "magnetic_order": "none", "dimensions_of_bonding": 3, "is_polar": false, "nearest_neighbours_Å": {"Ti–C": 2.09, "Ti–O": 2.13, "Ti–Al": 2.79}, "neighbours": {"Ti1, Ti2 and Ti4": "3 C at 2.09 to 2.10 Å, 3 Al at 2.87 to 2.88 Å and 9 Ti at 2.89 to 3.03 Å", "Ti3": "3 O at 2.13 Å, 3 Al at 2.79 Å and 9 Ti (3 at 3.00 and 6 at 3.03 Å)", "Al1": "6 Ti (3 at 2.79 and 3 at 2.87 Å) and 6 Al at 3.03 Å [anticuboctahedron]", "Al2": "6 Ti at 2.88 Å and 6 Al at 3.03 Å [anticuboctahedron]", "C1 and C2": "6 Ti at 2.09 to 2.10 Å [CTi₆ octahedron]", "O": "6 Ti at 2.13 Å [OTi₆ octahedron]"}, "lowest_mixture_of_other_formulas": [{"formula": "Ti2AlC", "space_group": "P6_3/mmc", "share_of_atoms": 0.654, "formation_energy_eV_per_atom": -0.792, "structure_is_from": "the Materials Project"}, {"formula": "Ti3Al2O", "space_group": "P4_132", "share_of_atoms": 0.25, "formation_energy_eV_per_atom": -1.285, "structure_is_from": "Alexandria"}, {"formula": "Ti6C3O2", "space_group": "C2/m", "share_of_atoms": 0.088, "formation_energy_eV_per_atom": -1.682, "structure_is_from": "Alexandria"}, {"formula": "Al2O3", "space_group": "R-3c", "share_of_atoms": 0.008, "formation_energy_eV_per_atom": -3.308, "structure_is_from": "the Materials Project"}], "energy_above_that_mixture_meV_per_atom": 30}, "structure": {"cell": {"a": 3.028, "c": 27.436}, "sites": [["Ti", "2d", "1/3", "2/3", 0.042], ["Ti", "2d", "1/3", "2/3", 0.2091], ["Ti", "2d", "1/3", "2/3", 0.5445], ["Ti", "2d", "1/3", "2/3", 0.7067], ["Al", "2d", "1/3", "2/3", 0.3763], ["Al", "2d", "1/3", "2/3", 0.8746], ["C", "1a", 0, 0, 0], ["C", "2c", 0, 0, 0.2509], ["O", "1b", 0, 0, 0.5]], "relaxed_in": "r²SCAN", "before_relaxation": {"source": "a calculated one, made by putting other elements into a structure from the Materials Project or the Crystallography Open Database and relaxing it with the learned potential PET-OMat", "space_group": "P-3m1", "cell": {"a": 3.049, "c": 27.411}, "sites": [["Ti", "2d", "1/3", "2/3", 0.042], ["Ti", "2d", "1/3", "2/3", 0.2095], ["Ti", "2d", "1/3", "2/3", 0.5442], ["Ti", "2d", "1/3", "2/3", 0.7064], ["Al", "2d", "1/3", "2/3", 0.3765], ["Al", "2d", "1/3", "2/3", 0.8742], ["C", "1a", 0, 0, 0], ["C", "2c", 0, 0, 0.2515], ["O", "1b", 0, 0, 0.5]]}}, "notes_on_the_results": {"notes": ["Through their 3 C, Ti1, Ti2 and Ti4 each share edges with 3 Ti, and corners with 9 Ti (Ti–C–Ti 92 to 180°). Through its 3 O, Ti3 shares edges with 3 Ti, and corners with 9 Ti (Ti–O–Ti 90 to 180°). That count leaves out Al.", "No lower state came from starting with parallel or opposed spins."]}, "run_times": {"relaxation_and_ground_state": ["The learned potential PET-MAD, first guess at the structure, which DFT may not use (16 atoms): 11 s on 4 vCPUs (AMD EPYC).", "r²SCAN single point, 7 runs (16 atoms): from 9 s (144 k-points, light settings) to 22 s (144 k-points, spin-polarised, light settings) on 4 vCPUs (AMD EPYC), summing to 1.9 min.", "r²SCAN single point, 4 runs: from 13 s (16 atoms, 512 k-points) to 34 s (32 atoms, 144 k-points, spin-polarised, light settings) on 16 vCPUs (AMD EPYC), summing to 88 s.", "r²SCAN relaxation (16 atoms, 225 k-points, 5 steps): 10 s on 16 vCPUs (AMD EPYC).", "r²SCAN single point with band energies (16 atoms, 338 k-points, bands at 122 k-points): 15 s on 16 vCPUs (AMD EPYC).", "Together these used 38 vCPU-minutes."]}}